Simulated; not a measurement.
{"formula": "Sr2CuOsO6", "space_group": "I4/m", "property": "surface energy and work function", "of": {"face": "(1 0 1)", "termination": "half a plane of Cu, with O at 0.90 Å beneath it as cut"}, "method": {"name": "r²SCAN on a slab", "program": "dft"}, "notes": ["The cut leaves half of one plane on each side, and a face that ends in a whole plane can have very different values.", "The cut breaks 22.2 Sr–O (2.60 to 3.16 Å) and 11.1 Cu–O (1.96 to 2.36 Å) bonds per nm², for the two new faces together.", "The slab is bare and stoichiometric. A learned potential (PET-OMat) chose its cut and starting positions, from which r²SCAN relaxed it, with its middle held.", "The values leave out spin–orbit coupling.", "The remaining notes are on the crystal's structure and ground state.", "r²SCAN binds monovalent Cu in oxides too weakly against divalent Cu and the metal, by about 0.1 eV for each Cu atom in our test against measurement. So it makes Cu₂O unstable against CuO and Cu, though the real one is stable.", "Without a U, r²SCAN can turn an insulating oxide or halide with moments into a metal.", "The magnetic orders were compared without spin–orbit coupling, which is strong on Os, and can change which is lowest.", "r²SCAN can give a metal moments that are too large, or that the real one lacks, and can choose the wrong order."], "caution": "Some of these results are doubtful; see the notes after them.", "values": {"surface_energy_J_per_m2": null, "work_function_eV": null}, "structure": {"cell": {"a": 5.342, "c": 8.599}, "sites": [["Sr", "4d", 0, 0.5, 0.25], ["Cu", "2a", 0, 0, 0], ["Os", "2b", 0, 0, 0.5], ["O", "4e", 0, 0, 0.2742], ["O", "8h", 0.1979, 0.3098, 0]], "relaxed_in": "r²SCAN", "starting_structure": "a calculated one from the Materials Project", "slab": {"atoms": 60, "thickness_A": 13.6, "surface_cell": {"a": 5.72, "b": 9.48, "gamma": 94.5}}}, "ground_state": {"method": "r²SCAN", "program": "dft", "energy_above_hull_meV_per_atom": 14, "magnetic_order": "ferrimagnetic"}, "notes_on_the_results": {"notes": ["More than 3.5 Å below the face, neighbouring atoms move 0.5 Å against each other as the slab relaxes, so it may no longer be a piece of this crystal. So its figures are unreliable, and none is given as a value."], "on_the_method": {"known_error": "None applies, since it gives no value."}}, "run_times": {"this_property": ["The learned potential PET-OMat, first guess at the structure, which DFT may not use (10 atoms): 9 s on 4 vCPUs (Intel Xeon).", "The learned potential PET-OMat, screening and relaxations of candidate slabs, 3 runs (at most 96 atoms): from 1.9 min (1 face) to 5.9 min (12 faces) on 16 vCPUs (AMD EPYC), summing to 10 min.", "r²SCAN relaxation in a fixed cell, 4 runs (spin-polarised, cell with vacuum, 7 steps): from 1.7 min (40 atoms, 35 k-points) to 4.3 min (60 atoms, 28 k-points) on 16 vCPUs, summing to 13 min.", "r²SCAN single point, 8 runs (spin-polarised): from 84 s (10 atoms, 1,936 k-points) to 5.0 min (30 atoms, 121 k-points, cell with vacuum) on 16 vCPUs, summing to 25 min.", "Together these used 13 vCPU-hours.", "These runs were for 4 cuts of its faces together."]}}